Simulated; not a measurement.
{"formula": "Tl2CuBr4", "space_group": "P4/mmm", "property": "effective masses", "method": {"name": "r²SCAN+rVV10 without spin–orbit coupling or phonons, as the bare bands' conductivity masses, averaged over each edge's carriers at 300 K", "program": "The DFT code and BoltzTraP2 26.3.1"}, "notes": ["A carrier's mass is the harmonic mean over directions.", "The distance to the next band is the least at one k-point, among the states within 0.1 eV of the edge.", "Spin–orbit coupling on its heavy atoms can change the masses markedly.", "The moments are held in their order, which a real crystal may have lost at 300 K. Another order, even of nearly the same energy, can halve or double a heavy mass.", "Values are capped at 50 mₑ. A heavier mass is only rough, and the interpolation's noise can make it far too light.", "The remaining notes are on the crystal's structure and ground state.", "r²SCAN binds monovalent Cu in halides too weakly against divalent Cu and the metal, by 0.3 to 0.5 eV for each Cu atom in our tests against measurement. So it makes the real CuCl, CuBr and CuI unstable, and halides with less Cu too stable.", "A non-collinear magnetic order, of which none was calculated, may be lower.", "Without a U, the gap in r²SCAN+rVV10 of a compound with moments on an open d shell can be several times too narrow.", "r²SCAN+rVV10 can choose the wrong magnetic order, or give one to a crystal that really has none."], "caution": "Some of these results are doubtful; see the notes after them.", "structure": {"cell": {"a": 7.418, "c": 4.234}, "sites": [["Tl", "2e", 0, 0.5, 0.5], ["Cu", "1a", 0, 0, 0], ["Br", "4j", 0.2309, 0.2309, 0]], "relaxed_in": "r²SCAN+rVV10", "starting_structure": "a calculated one, made by putting other elements into a structure from the Materials Project or the Crystallography Open Database and relaxing it with the learned potential PET-OMat"}, "values": {"electron_mass_mₑ": 7.2, "electron_masses_by_direction_mₑ": {"in the ab plane": 4.8, "along c": "over 50"}, "electron_density_of_states_mass_mₑ": 13, "effective_density_of_conduction_states_at_300_K_per_cm3": 1.2e+21, "distance_to_the_next_conduction_band_of_its_spin_eV": 2.16, "hole_mass_mₑ": 0.74, "hole_masses_by_direction_mₑ": {"in the ab plane": 1.1, "along c": 0.47}, "hole_density_of_states_mass_mₑ": 0.72, "effective_density_of_valence_states_at_300_K_per_cm3": 1.5e+19, "distance_to_the_next_valence_band_of_its_spin_eV": 0.17}, "ground_state": {"method": "r²SCAN+rVV10", "program": "dft", "energy_above_hull_meV_per_atom": 39, "magnetic_order": "antiferromagnetic"}, "notes_on_the_results": {"notes": ["Electrons: 4.77 mₑ in the ab plane and 3200 along c, with a harmonic mean of 7.15. Their density-of-states mass, with all bands and valleys, is 12.9 mₑ. At the edge's own wavevector, the next band of its spin lies 3.45 eV higher. Among the states within 0.1 eV of the edge, that vertical distance falls to about 2.16 eV.", "The gap of these bands, 0.79 eV, is well under HSE06's, 1.71, but HSE06 can overstate the gaps of such compounds, so either may be the nearer.", "The magnetic cell is twice as large as the crystal's primitive cell. That folds the bands, so the next band can be the same one, brought from another wavevector."], "on_the_method": {"known_error": "We have no test on magnets or on bands as narrow as its electrons', whose masses depend strongly on the functional, and whose real carriers often hop as small polarons."}}, "run_times": {"this_property": ["r²SCAN+rVV10 single point with band energies, 6 runs (14 atoms, 96 k-points, spin-polarised): from 11 s (bands at 18 k-points) to 87 s (bands at 320 k-points) on 16 vCPUs, summing to 4.6 min.", "BoltzTraP2, band interpolation and Boltzmann transport (14 atoms, 10 bands, 230 irreducible k-points): 10 s on 4 vCPUs (Intel Xeon).", "Together these used 75 vCPU-minutes."]}}